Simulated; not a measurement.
{"formula": "YTeCl", "space_group": "Pmmn", "property": "spin–orbit splittings at the band edges", "method": {"name": "r²SCAN with spin–orbit coupling", "program": "dft", "known_error": "In our tests on 11 semiconductors with no atom heavier than tellurium, r²SCAN's split-off energies were typically 5% under the measured ones (in Carrier and Wei, arXiv:cond-mat/0403409), while its gaps are usually too narrow, and its spin splittings have had only one test against measurement (Sakano et al., arXiv:1205.3005)."}, "notes": ["The bands, and so the gap, were made self-consistent with spin–orbit coupling, with no atom moved.", "The crystal has an inversion, which with time reversal keeps every level twofold, so no band's spins are split.", "Coordinates of k are in the reciprocal axes of the conventional cell.", "The remaining notes are on the crystal's structure and ground state.", "The gap in r²SCAN+rVV10 is typically 20 to 30% too narrow, by our tests."], "caution": "The crystal's structure or ground state is in some doubt; see the notes after the results.", "structure": {"origin_choice": 2, "cell": {"a": 4.15, "b": 6.07, "c": 7.839}, "sites": [["Y", "2a", 0.25, 0.25, 0.1563], ["Te", "2b", 0.25, 0.75, 0.135], ["Cl", "2b", 0.25, 0.75, 0.631]], "relaxed_in": "r²SCAN+rVV10", "starting_structure": "a calculated one, made by putting other elements into a structure from the Materials Project or the Crystallography Open Database and relaxing it with the learned potential PET-OMat"}, "values": {"r²SCAN_gap_without_the_coupling_eV": 1.52, "r²SCAN_gap_with_the_coupling_eV": 1.43, "valence_top_at": "zone-boundary point k = (0, 0, 0.5)", "conduction_bottom_at": "near k = (0.5, 0.04, 0)", "valence_spin_splitting_meV": 0, "valence_spin_splitting_coefficient_α_eV_Å": 0, "conduction_spin_splitting_meV": 0, "conduction_spin_splitting_coefficient_α_eV_Å": 0}, "ground_state": {"method": "r²SCAN+rVV10", "program": "dft", "energy_above_hull_meV_per_atom": 44, "magnetic_order": "none"}, "notes_on_the_results": {"notes": ["Without the coupling, neither edge is a threefold level that lies clear of the other bands, so no split-off energy is given.", "The remaining notes are on the crystal's structure and ground state.", "Another structure of this formula, one built by analogy with a form of NdTeCl, in space group P4/nmm, lies 14 meV per atom below the crystal."]}, "run_times": {"this_property": ["r²SCAN single point, 2 runs (6 atoms): 6 s (54 k-points) and 10 s (200 k-points) on 4 vCPUs.", "r²SCAN single point with band energies, 3 runs (6 atoms, 54 k-points): from 8 s (bands at 19 k-points) to 13 s (bands at 87 k-points) on 4 vCPUs (Intel Xeon), summing to 29 s.", "r²SCAN+SOC single point with band energies (6 atoms, 54 k-points, with a search for the band edges over many further k-points): 6 s on 16 vCPUs (AMD EPYC).", "Together these used 4.6 vCPU-minutes."]}}